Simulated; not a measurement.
{"formula": "YGaO3", "space_group": "C2/c", "property": "lattice thermal conductivity", "of": {"temperature_K": 600}, "method": {"name": "the phonons' Boltzmann equation with three-phonon, four-phonon and isotope scattering, and wave-like tunnelling between branches, on forces from r²SCAN", "program": "The DFT code, phono3py 4.13 and FourPhonon 1.3, with our own scripts for the force constants", "known_error": "In our test of r²SCAN near 300 K on 44 crystals that are bonded in three dimensions, it lay typically 13% above single crystals' measured values and 50% above polycrystals', and one in ten was off by a factor of 2."}, "notes": ["The crystal is taken as perfectly ordered, and any mixing of its elements on one kind of site, as in a solid solution, would usually lower the conductivity, and greatly if their masses differ widely.", "The conductivity is a mean over directions, for the perfect lattice as it is at 0 K, whether or not that survives to this temperature.", "The force constants were fitted to the forces in 70 randomly displaced supercells, with Born charges found by perturbation theory with r²SCAN.", "The strongest bonds set the cubic forces' share, which says little of a loosely held atom.", "The carriers' medians are weighted by the heat that each mode carries, and that of the free path needn't be the product of the other two. These medians follow whichever modes still carry the heat, so more scattering can raise them.", "Branches are counted from the lowest at each wavevector.", "The phonons' mesh has 350 wavevectors, and a listed mode's share of the heat is that of all its equivalent wavevectors together. The modes nearest Γ also stand for the longer waves that the mesh misses, so their shares, and those of the lowest frequencies, depend on the mesh.", "Tunnelling between branches is in the conductivity, and is left out of the shares of the heat and of the medians.", "An element's sites are numbered in the order in which the structure lists them.", "Wavevectors q are in the reciprocal axes of the conventional cell.", "The remaining notes are on the crystal's structure and ground state.", "Another structure of this formula, one from the Materials Project in space group P6_3cm, lies 17 meV per atom below the crystal.", "The gap in r²SCAN is typically 20 to 30% too narrow, by our tests."], "caution": "The crystal's structure or ground state is in some doubt; see the notes after the results.", "values": {"conductivity_W_per_m_K": 3.0, "conductivity_by_axis_W_per_m_K": {"a": 2.9, "b": 2.5, "c": 3.6}, "isotopically_pure_conductivity_W_per_m_K": 3.0, "conductivity_in_100_nm_grains_W_per_m_K": 2.4, "conductivity_by_axis_within_one_100_nm_grain_W_per_m_K": {"a": 2.3, "b": 2.0, "c": 3.0}, "frequency_below_which_heat_is_carried_in_100_nm_grains_cm-1": {"50%": 74, "90%": 233}, "percent_of_heat_by_the_lowest_three_branches_in_100_nm_grains": 51, "lattice_thermal_diffusivity_mm2_per_s": 1.0, "isochoric_heat_capacity_MJ_per_m3_K": 2.89, "heat_carriers": {"median_free_path_nm": 15, "median_speed_km_per_s": 2.9, "median_lifetime_ps": 5.0, "percent_of_heat_capacity_that_carries_half_the_heat": 0.71}, "frequency_below_which_heat_is_carried_cm-1": {"50%": 61, "90%": 202}, "percent_of_heat_by_frequency_cm-1": {"0 to 50": 40, "50 to 100": 33, "100 to 150": 9, "150 to 200": 7, "200 to 250": 4, "250 to 300": 2, "over 300": 4}, "percent_of_heat_by_branch": {"1": 22, "2": 29, "3": 9, "4": 11, "5": 4, "6": 2, "7 to 60": 24}, "modes_that_carry_the_most_heat": [{"branch": 3, "at": "q = (1/5, 0, 0)", "equivalent_wavevectors": 2, "frequency_cm-1": 41, "speed_km_per_s": 6.1, "lifetime_ps": 15, "percent_of_heat": 3.2}, {"branch": 2, "at": "q = (0, 1/5, 0)", "equivalent_wavevectors": 2, "frequency_cm-1": 25, "speed_km_per_s": 3.5, "lifetime_ps": 40, "percent_of_heat": 3.2}, {"branch": 2, "at": "q = (0, 0, 1/7)", "equivalent_wavevectors": 2, "frequency_cm-1": 29, "speed_km_per_s": 3.3, "lifetime_ps": 36, "percent_of_heat": 3.0}, {"branch": 2, "at": "q = (1/5, 0, 0)", "equivalent_wavevectors": 2, "frequency_cm-1": 23, "speed_km_per_s": 3.3, "lifetime_ps": 43, "percent_of_heat": 2.7}, {"branch": 1, "at": "q = (1/5, 0, 0)", "equivalent_wavevectors": 2, "frequency_cm-1": 22, "speed_km_per_s": 3.2, "lifetime_ps": 40, "percent_of_heat": 2.4}, {"branch": 2, "at": "q = (0, 1/5, 1/7)", "equivalent_wavevectors": 4, "frequency_cm-1": 38, "speed_km_per_s": 3.3, "lifetime_ps": 18, "percent_of_heat": 2.4}, {"branch": 2, "at": "q = (1/5, 1/5, 0)", "equivalent_wavevectors": 4, "frequency_cm-1": 32, "speed_km_per_s": 3.2, "lifetime_ps": 20, "percent_of_heat": 2.2}, {"branch": 4, "at": "q = (1/5, 0, −1/7)", "equivalent_wavevectors": 2, "frequency_cm-1": 64, "speed_km_per_s": 6.3, "lifetime_ps": 7.9, "percent_of_heat": 2.2}], "heat_capacity_weighted_anharmonic_linewidth_percent_of_frequency": 3.8, "cubic_forces_at_classical_thermal_displacements_percent_of_harmonic": 23, "four_phonon_percent_of_heat_carrying_phonons_scattering": 11, "tunnelling_percent_of_conductivity": 19}, "structure": {"cell": {"a": 10.177, "b": 9.454, "c": 5.655, "beta": 101.61}, "sites": [["Y", "4e", 0, 0.0973, 0.25], ["Y", "4e", 0, 0.6925, 0.25], ["Ga", "8f", 0.2041, 0.4068, 0.2843], ["O", "8f", 0.1115, 0.1013, 0.6377], ["O", "8f", 0.1196, 0.258, 0.1169], ["O", "8f", 0.1442, 0.4416, 0.5726]], "relaxed_in": "r²SCAN", "starting_structure": "a calculated one from the Alexandria database"}, "ground_state": {"method": "r²SCAN", "program": "dft", "energy_above_hull_meV_per_atom": 55, "magnetic_order": "none"}, "notes_on_the_results": {"notes": ["The conductivity would be 10% higher without four-phonon scattering, and unchanged in the relaxation-time approximation.", "Our own correction for the longest sound waves, which phono3py's mesh samples poorly, gives 13% of the conductivity.", "The grains' walls are taken to scatter every phonon. The conductivity in grains includes 0.58 W/(m K) of tunnelling, which was calculated again with the walls' scattering added to the modes' widths. The values by axis within one grain include tunnelling.", "Tunnelling isn't calculated again for the mean values without four-phonon scattering and with one isotope of each element, but is held at 0.58 W/(m K).", "By the fitted force constants, the lowest optical mode at Γ is 54 cm⁻¹, with 52% of its kinetic energy on Y (41% on Y1 and 10% on Y2), 36% on Ga and 13% on O; and the lowest mode of the waves that double the cell, at q = (1/2, 1/2, 0), is 41 cm⁻¹, with 49% of its kinetic energy on Y (29% on Y1 and 20% on Y2), 34% on Ga and 17% on O. A mode can be low because its atoms are heavy, so these shares needn't show which atom is held most loosely.", "A separate calculation of its harmonic spectrum, by frozen waves, found no imaginary mode at its own wavevectors.", "The remaining notes are on the crystal's structure and ground state.", "Another structure of this formula, one built by analogy in space group Pnma, lies 24 meV per atom below the crystal."]}, "run_times": {"this_property": ["Drawing of randomly displaced supercells: 2 s on 4 vCPUs (AMD EPYC).", "r²SCAN single point, 70 runs: from 5 s (100 atoms, 2 k-points) to 25 s (100 atoms, 2×2×2 k-mesh) on 16 vCPUs (AMD EPYC), summing to 14 min.", "r²SCAN single point, 4 runs (60 atoms, 4 k-points): 15 to 22 s each on 4 vCPUs (AMD EPYC), summing to 74 s.", "r²SCAN DFPT permittivity and Born charges with their ground state (20 atoms, 36 k-points, further k-points of its own for the field's response): 17 s on 16 vCPUs (AMD EPYC).", "phono3py and FourPhonon, phonon Boltzmann transport with three-phonon scattering and randomly sampled four-phonon processes, after a fit of force constants to given forces (20 atoms, 350 three-phonon q-points): 5.8 min on 16 vCPUs (Intel Xeon).", "Together these used 5.4 vCPU-hours."]}}